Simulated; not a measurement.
{"formula": "Cu2MgSiTe4", "space_group": "I-42m", "property": "point defect", "of": {"defect": "Cu vacancy"}, "method": {"name": "HSE06 supercell at one k-point, with the atoms held where r²SCAN+rVV10 left them after a search in PBEsol, and corrected for its size", "program": "VASP 6.6.1, with our DFT code for the band gap and the permittivities, and pydefect 0.10.1 for the correction", "known_error": "This sort of defect wasn't checked systematically, but donors' levels deeper than 0.1 eV were 0.3 eV from measured ones on average, and anion vacancies' 0.5 eV."}, "notes": ["Charges from +1 to −1 were calculated, in a supercell of 48 atoms whose images lie 11.3 Å apart. There, at one mean-value k-point, away from Γ, VASP relaxed six defect structures with PBEsol, and then, with r²SCAN+rVV10, the best at each charge that the defect held. A relaxation stops, often at its first step in the second functional, once it is predicted to gain under 4 meV more in the first or 8 meV in the second, and that gain is counted. One that runs out of steps may have up to 50 meV left. The size correction (after Kumagai and Oba) uses a static permittivity of 10.5 to 11.1 by axis.", "A shallow level's depth isn't the hybrid's own, since the model takes its mass and permittivity from the study in r²SCAN.", "The remaining notes are on the crystal's structure and ground state.", "r²SCAN+rVV10 puts Cu's and Ag's filled d levels too high, so such a compound's gap is typically 0.6 to 1.1 eV too narrow, and can close.", "With spin–orbit coupling a gap in r²SCAN+rVV10 is usually too narrow, so it needn't be nearer the real one than the gap without."], "caution": "Some of these results are doubtful; see the notes after them.", "values": {"host_band_gap_eV": 1.56, "stable_charges": [0, -1], "transition_levels": [{"charges": "0/-1", "above_valence_band_eV": 0.07, "below_conduction_band_eV": 1.49, "kind": "shallow acceptor"}]}, "structure": {"cell": {"a": 6.11, "c": 11.741}, "sites": [["Cu", "4d", 0, 0.5, 0.25], ["Mg", "2a", 0, 0, 0], ["Si", "2b", 0, 0, 0.5], ["Te", "8i", 0.232, 0.232, 0.3667]], "relaxed_in": "r²SCAN+rVV10", "starting_structure": "a calculated one, made by putting other elements into a structure from the Materials Project or the Crystallography Open Database and relaxing it with the learned potential PET-OMat"}, "ground_state": {"method": "r²SCAN+rVV10", "program": "our DFT code", "energy_above_hull_meV_per_atom": 25, "magnetic_order": "none"}, "notes_on_the_results": {"notes": ["VASP then ran HSE06 on two of the defect's structures and on the perfect cell, with the atoms held. Those are the states that were stable in r²SCAN or might become so, and the hybrid hasn't tested any other charge. The valence-band top is the perfect cell's highest level, moved by r²SCAN's step from its k-point to the true top, and the gap of 1.6 eV is HSE06's by our DFT code. These values leave out spin–orbit coupling, which narrows the ground state's gap by 0.15 eV.", "As the Fermi level rises through the gap, the defect's charge goes from 0 to −1. (0/−1) is shallow: no deeper state of its hole was found, and a hydrogen-like model with a calculated band mass of 0.58 free-electron masses binds it by roughly 0.07 eV. No positive state was found to be stable in the gap.", "Counting from the valence-band top, the study from r²SCAN+rVV10's energies, in the same gap, has (0/−1) shallow, about 0.07 eV from the valence-band top by a hydrogen-like model.", "At a charge of −1, its 4 nearest Te (at first 2.56 Å away) move about 0.15 Å inwards.", "In HSE06 some of the charge is in a band at a charge of 0, so that state is left out.", "These further numbers aren't settled. A state at a charge of 0 isn't counted, since some of the charge is in a band. If it is counted, then by HSE06's own states, at 0 and −1, (0/−1) lies 0.10 eV above the valence-band top. The energy of so spread a hole depends on the cell. At its one k-point, the perfect crystal's highest filled level lies 0.12 eV below the valence-band top, and the hole gains up to 0.10 eV by exchange with itself."]}, "run_times": {"this_property": ["Our DFT code, r²SCAN single point, 2 runs (8 atoms): 13 s (75 k-points) and 15 s (200 k-points) on 4 vCPUs (Intel Xeon).", "Our DFT code, r²SCAN single point with band energies, 3 runs (8 atoms): from 6 s (75 k-points, bands at 14 k-points) to 10 s (75 k-points, bands at 49 k-points) on 4 vCPUs, summing to 24 s.", "Our DFT code, HSE06 single point with band energies (8 atoms, 75 k-points, bands at 4 k-points): 74 s on 16 vCPUs (AMD EPYC).", "Our DFT code, r²SCAN DFPT Γ-point phonons, permittivity and Born charges with their ground state (8 atoms, 5×5×5 k-mesh, further k-points of its own for the field's response): 60 s on 16 vCPUs (AMD EPYC).", "pydefect, finite-size charge corrections, 6 runs: 2 s each on 4 vCPUs (AMD EPYC), summing to 12 s.", "Its runs, timed or not, include those on the perfect crystal, and the semilocal search for the defect's structures."]}}